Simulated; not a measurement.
{"formula": "C17H12BrClN2O", "space_group": "P-1", "property": "Bader charges", "method": {"name": "r²SCAN+rVV10, with Bader's analysis of the density", "program": "our DFT code", "known_error": "In our tests on over 100 crystals, our DFT code's and VASP's mean charges of an element differed by 0.01 e in the median, and by about 0.3 e at most, in perchlorates, where our DFT code's match a calculation with all the electrons."}, "notes": ["Sites are numbered by element in the order of the structure's list, and are given only where an element's atoms differ by 0.05 e or more.", "A Bader charge is not an oxidation state: in a salt it's usually smaller, and in an alloy it also counts how the atoms share the space.", "Our own script averages the atoms' charges, and gives any maximum of the density on a bond between two like atoms of a non-metal or metalloid to those atoms.", "The remaining notes are on the crystal's structure and ground state.", "In a crystal of molecules, the gap in r²SCAN+rVV10 was typically 35 to 45% narrower than by G₀W₀ in our tests."], "structure": {"cell": {"a": 6.554, "b": 9.96, "c": 11.943, "alpha": 108.66, "beta": 95.96, "gamma": 94.81}, "sites": [["C", "2i", -0.0052, 0.1999, 0.1147], ["C", "2i", 0.0074, 0.8885, 0.2635], ["C", "2i", 0.0278, 0.8913, 0.5813], ["C", "2i", 0.091, 0.2459, 0.8345], ["C", "2i", 0.1151, 0.0129, 0.6751], ["C", "2i", 0.1138, 0.177, 0.0222], ["C", "2i", 0.1524, 0.7151, 0.9094], ["C", "2i", 0.1851, 0.1309, 0.4501], ["C", "2i", 0.2217, 0.9151, 0.2949], ["C", "2i", 0.2889, 0.0965, 1.0039], ["C", "2i", 0.3114, 0.0364, 0.3881], ["C", "2i", 0.3169, 0.6575, 0.8424], ["C", "2i", 0.3607, 0.6943, 0.7433], ["C", "2i", 0.3671, 0.4541, 0.2826], ["C", "2i", 0.4062, 0.4927, 0.1842], ["C", "2i", 0.4345, 0.563, 0.8767], ["C", "2i", 0.5173, 0.6379, 0.6799], ["H", "2i", 0.0172, 0.1612, 0.1893], ["H", "2i", 0.0375, 0.3403, 0.8194], ["H", "2i", 0.1231, 0.8164, 0.5312], ["H", "2i", 0.2586, 0.2543, 0.8399], ["H", "2i", 0.281, 0.0327, 0.7015], ["H", "2i", 0.2713, 0.7671, 0.7147], ["H", "2i", 0.3193, 0.8404, 0.2464], ["H", "2i", 0.3143, 0.564, 0.1548], ["H", "2i", 0.3285, 0.0473, 0.0727], ["H", "2i", 0.3976, 0.5334, 0.9525], ["H", "2i", 0.4773, 0.0568, 0.4147], ["H", "2i", 0.4524, 0.336, 0.3985], ["O", "2i", 0.3886, 0.0819, 0.9207], ["N", "2i", 0.0359, 0.2484, 0.9502], ["N", "2i", 0.1249, 0.6873, 0.0106], ["Br", "2i", 0.1504, 0.5292, 0.3683], ["Cl", "2i", 0.2969, 0.2776, 0.5713]], "relaxed_in": "r²SCAN+rVV10", "starting_structure": "a measured one from the Crystallography Open Database"}, "values": {"mean_charges_e": {"C": 0.12, "H": 0.08, "O": -1.18, "N": -0.74, "Br": -0.09, "Cl": -0.25}, "charges_of_unlike_sites_e": {"C1": -0.03, "C2": -0.01, "C3": 0.0, "C4": 0.36, "C5": -0.03, "C6": 0.38, "C7": 0.5, "C8": 0.03, "C9": -0.03, "C10": 1.03, "C11": 0.0, "C12": 0.01, "C13": -0.02, "C14": -0.12, "C15": 0.0, "C16": -0.03, "C17": 0.01, "N1": -0.82, "N2": -0.66}, "mean_basin_volumes_Å3": {"C": 10.2, "H": 6.6, "O": 18.4, "N": 12.9, "Br": 37.1, "Cl": 29.4}}, "ground_state": {"method": "r²SCAN+rVV10", "program": "our DFT code", "energy_above_hull_meV_per_atom": 318, "magnetic_order": "none"}, "notes_on_the_results": {"notes": ["The remaining notes are on the crystal's structure and ground state.", "Its volume ends 7% smaller than in the measured structure from which it began. The calculation leaves out thermal and zero-point expansion."]}, "run_times": {"this_property": ["Our DFT code, r²SCAN+rVV10 single point with Bader charges (68 atoms, 60 k-points): 86 s on 16 vCPUs (Intel Xeon)."]}}